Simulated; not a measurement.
{"formula": "C17H14O6", "space_group": "P-1", "property": "effective masses", "method": {"name": "r²SCAN+rVV10 without spin–orbit coupling or phonons, as the bare bands' conductivity masses, averaged over each edge's carriers at 300 K", "program": "The DFT code and BoltzTraP2 26.3.1"}, "notes": ["A carrier's mass is the harmonic mean over directions.", "The distance to the next band is the least at one k-point, among the states within 0.1 eV of the edge.", "A density-of-states mass gives the effective density of states at 300 K, and can lie under the conductivity mass where a band isn't parabolic.", "Values are capped at 50 mₑ. A heavier mass is only rough, and the interpolation's noise can make it far too light.", "Coordinates of k are in the reciprocal axes of the conventional cell.", "The remaining notes are on the crystal's structure and ground state.", "In a crystal of molecules, the gap in r²SCAN+rVV10 was typically 35 to 45% narrower than by G₀W₀ in our tests."], "values": {"electron_mass_mₑ": 15, "electron_masses_by_direction_mₑ": {"along b": 6.3, "normal to the bc plane": 26, "normal to the ab plane": "over 50"}, "electron_density_of_states_mass_mₑ": 7.8, "effective_density_of_conduction_states_at_300_K_per_cm3": 5.4e+20, "conduction_bottom_at": "zone-boundary point k = (0.5, 0.5, 0)", "distance_to_the_next_conduction_band_eV": 0.25, "hole_mass_mₑ": 14, "hole_masses_by_direction_mₑ": {"along b": 5.0, "normal to the bc plane": "over 50", "normal to the ab plane": "over 50"}, "hole_density_of_states_mass_mₑ": 9.5, "effective_density_of_valence_states_at_300_K_per_cm3": 7.4e+20, "valence_top_at": "zone-boundary point k = (0.5, 0.5, 0.5)", "distance_to_the_next_valence_band_eV": 0.25}, "structure": {"cell": {"a": 6.746, "b": 6.998, "c": 14.567, "alpha": 82.31, "beta": 88.89, "gamma": 77.04}, "sites": [["C", "2i", 0.0198, 0.2871, 0.2001], ["C", "2i", 0.0382, 0.7783, 0.1236], ["C", "2i", 0.0363, 0.7289, 0.9579], ["C", "2i", 0.0697, 0.2215, 0.9575], ["C", "2i", 0.0614, 0.1703, 0.7962], ["C", "2i", 0.0904, 0.3048, 0.3575], ["C", "2i", 0.1168, 0.6167, 0.6276], ["C", "2i", 0.1608, 0.2553, 0.2714], ["C", "2i", 0.1879, 0.6384, 0.7878], ["C", "2i", 0.2408, 0.6606, 0.95], ["C", "2i", 0.2566, 0.5875, 0.7], ["C", "2i", 0.2833, 0.7035, 0.4885], ["C", "2i", 0.2739, 0.1165, 0.7964], ["C", "2i", 0.2831, 0.1725, 0.9555], ["C", "2i", 0.2848, 0.0785, 0.637], ["C", "2i", 0.3283, 0.6128, 0.864], ["C", "2i", 0.3836, 0.1202, 0.8762], ["H", "2i", -0.0269, 0.1709, 0.7349], ["H", "2i", 0.1687, 0.3552, 0.4757], ["H", "2i", 0.2027, 0.7359, 0.125], ["H", "2i", 0.1826, 0.8505, 0.4738], ["H", "2i", 0.1777, -0.0186, 0.6401], ["H", "2i", 0.2045, 0.2319, 0.6172], ["H", "2i", 0.3206, 0.1966, 0.2606], ["H", "2i", 0.3305, 0.643, 0.4245], ["H", "2i", 0.3383, 0.6325, 0.0107], ["H", "2i", 0.3695, 0.18, 0.0162], ["H", "2i", 0.4169, 0.7115, 0.5276], ["H", "2i", 0.4028, 0.0351, 0.5871], ["H", "2i", 0.4517, 0.9173, 0.1263], ["H", "2i", 0.4801, 0.4866, 0.2505], ["O", "2i", 0.0919, 0.2429, 0.1157], ["O", "2i", 0.1754, 0.5689, 0.5407], ["O", "2i", 0.2254, 0.2736, 0.428], ["O", "2i", 0.3868, 0.0591, 0.7233], ["O", "2i", 0.454, 0.5147, 0.6871], ["O", "2i", 0.4828, 0.4509, 0.1463]], "relaxed_in": "r²SCAN+rVV10", "starting_structure": "a measured one from the Crystallography Open Database"}, "ground_state": {"method": "r²SCAN+rVV10", "program": "dft", "energy_above_hull_meV_per_atom": 246, "magnetic_order": "none"}, "notes_on_the_results": {"notes": ["Electrons, whose edge lies at the zone-boundary point k = (0.5, 0.5, 0): 6.27 mₑ along b, 26.5 normal to the bc plane and 410 normal to the ab plane, with a harmonic mean of 15.0. Their density-of-states mass, with all bands and valleys, is 7.76 mₑ. At the edge's own wavevector, the next band lies 0.47 eV higher. Among the states within 0.1 eV of the edge, that vertical distance falls to about 0.25 eV.", "The valence band comes within 0.02 eV of its top at the zone-boundary point k = (0.5, 0.5, 0) too.", "Holes, whose edge lies at the zone-boundary point k = (0.5, 0.5, 0.5): 5.02 mₑ along b, 97 normal to the bc plane and 1100 normal to the ab plane, with a harmonic mean of 14.2. Their band comes within 0.02 eV of that edge at the zone-boundary point k = (0.5, 0.5, 0), where the gap counts as direct. Their density-of-states mass, with all bands and valleys, is 9.52 mₑ. At the edge's own wavevector, the next band lies 0.42 eV lower. Among the states within 0.1 eV of the edge, that vertical distance falls to about 0.25 eV.", "The remaining notes are on the crystal's structure and ground state.", "Its volume ends 6% smaller than in the measured structure from which it began. The calculation leaves out thermal and zero-point expansion."], "on_the_method": {"known_error": "We have no test on crystals of molecules or on bands as narrow as its electrons' and holes', whose masses depend strongly on the functional, and whose real carriers often hop as small polarons."}}, "run_times": {"this_property": ["r²SCAN+rVV10 single point with band energies, 4 runs (74 atoms, 18 k-points): from 36 s (bands at 50 k-points) to 3.0 min (bands at 320 k-points) on 16 vCPUs, summing to 6.4 min.", "BoltzTraP2, band interpolation and Boltzmann transport (74 atoms, 5 bands, 186 irreducible k-points): 3 s on 4 vCPUs (AMD EPYC).", "Together these used 1.7 vCPU-hours."]}}